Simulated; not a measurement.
{"material": "amorphous SiO₂/largely crystalline HfO₂ with an oxide layer of 75% La and 25% Tc", "family": "dipole layers between amorphous silica and largely crystalline hafnia", "design": {"dopant": "La", "codopant": "Tc", "share": 25}, "added_cations_1e14_per_cm2": {"La": 5.44, "Tc": 1.81}, "method": "Learned potentials made this structure. NEP89 quenched the two films, and PET-MAD relaxed them, and then, with every mass set to 25 u, melted the middle of the stack at 5000 K, held it at 3200 K for 4.5 ps, cooled it to 1400 K in 9 ps and then to 100 K, and relaxed it. r²SCAN at 500 eV (PAW, Γ point, dipole correction) then relaxed it for up to 12 steps, towards 0.12 eV/Å. Atoms tagged 0 stayed where the potentials put them, and those tagged 2 moved as one body. The undoped stacks' and crystalline oxides' values were calculated beforehand in the DFT code, with the same PAW files. A threshold shift is the vacuum step of a blank, which is the same stack with a layer of HfO₂, less this stack's. In trials with Tc alone, no chain of bonds joined the silica to the hafnia in 8 of 11 cells. The shift of such a cell is that of two separate faces with the oxide between them, and not of a bonded gate stack.", "check_against_measurements": "This method missed its check: for six elements, differences between mean shifts were 0.32 V off, where 0.25 was allowed and predicting no change gives 0.44. That supports a large change's direction, and not its size. The other quantities are unchecked. No measured shift was compared for Tc.", "limits": "There is no silicon channel, gate metal or fixed charge, and the layer was put at the interface by hand. The potentials have no explicit long-range electrostatics. PET-MAD's energies favour large dipoles more than r²SCAN's do, so it probably exaggerates differences between layers. The slab's free faces can set its gap. The melt's height is fixed by an assumed volume for each oxide, which the added thickness mostly repeats.", "note": "This is one small glass. Its step scatters from glass to glass by 0.6 to 1.2 V, depending on the layer, so only the mean of many is a prediction. A state's shares are as the DFT code divides it among the atoms, and another division would give other shares.", "zero_of_the_shifts": "The blank only adds HfO₂ to HfO₂, which should shift nothing, yet its vacuum step lies 0.26 ± 0.05 V from that of the stack with no layer, for an unknown cause. So the zero of these shifts is unsure by about that much, and those from the blank were mostly more negative than the measured ones.", "threshold_shift_of_all_cells_V": {"mean": -0.511, "standard_error": 0.071, "cells": 113, "mean_from_the_stack_with_no_layer": -0.247}, "r2SCAN": {"vacuum_step_hafnia_less_silica_eV": -0.743, "slab_gap_eV": 0.905, "highest_filled_state_shares": {"Si": 0.0, "O": 0.91, "Hf": 0.03, "La": 0.04, "Tc": 0.03}, "lowest_empty_state_shares": {"Si": 0.0, "O": 0.47, "Hf": 0.01, "La": 0.02, "Tc": 0.49}, "threshold_shift_V": -0.219, "largest_force_left_eV_per_angstrom": 1.952, "dopants": {"La": {"effective_coordination_number": 5.43, "oxygen_bond_angstrom": 2.435, "share_of_its_oxygens_on_Si": 0.34, "share_of_its_oxygens_on_Hf": 0.59}, "Tc": {"effective_coordination_number": 4.41, "oxygen_bond_angstrom": 1.777, "share_of_its_oxygens_on_Si": 0.1, "share_of_its_oxygens_on_Hf": 0.3}}, "Si_O_Si_bridges": 43, "oxygens_on_one_Si": 10, "O_O_bonds": 0}, "structure_from_the_learned_potentials": {"cell_angstrom": [10.5, 10.5, 30.0], "elements": "Si O Si O O Si Si O Si O O O O Si O Si O O O O Si O Si O O Si Si Si O O O O Si O O Si O O O Si O O O Si O Si O O O O O O O Si Si O O O O O O O Si Si Si O Si O O Si O O Hf Hf Hf Hf Hf O O O Hf Hf O Hf Hf O O O O O O Hf O O O O O O Hf Hf O Hf O O O O O O Hf O O O Hf O Hf O Hf Hf O O O O O Hf O Hf O O O O O Hf Hf O Hf Hf O O O O O O O O O O La Tc O La O O O La O La O O O O O La La Tc O O O O", "tags": "111100101001000000000101111000010101001010100010101100110001111111110011222122222111221121121212111112121112121222121121221212121221122121112122111111111111111111111111", "positions_angstrom": [[7.927, 5.155, 8.834], [6.901, 6.127, 14.862], [0.825, 1.909, 11.143], [9.176, 10.266, 12.506], [0.617, 8.298, 5.72], [5.634, 7.336, 8.4], [7.269, 3.796, 11.537], [6.863, 6.361, 8.85], [9.726, 8.879, 11.703], [8.092, 10.269, 7.796], [0.619, 5.64, 5.855], [4.82, 7.989, 9.669], [3.835, 1.949, 5.229], [0.667, 4.243, 6.685], [4.625, 6.351, 7.574], [8.202, 0.136, 6.201], [4.425, 3.103, 7.471], [7.179, 9.641, 5.39], [0.771, 4.534, 8.284], [8.822, 2.155, 8.43], [4.677, 1.736, 8.309], [8.063, 4.285, 10.211], [8.435, 2.931, 7.063], [2.456, 9.324, 9.677], [6.566, 3.312, 14.728], [1.742, 4.911, 11.439], [4.301, 3.116, 11.124], [1.352, 7.004, 6.316], [7.817, 1.752, 6.078], [5.42, 7.312, 5.228], [9.778, 3.491, 6.363], [10.309, 9.314, 10.224], [3.579, 0.453, 5.872], [5.738, 3.884, 11.052], [2.006, 3.444, 6.253], [3.751, 8.866, 10.446], [9.753, 10.49, 5.721], [1.272, 7.04, 7.949], [4.023, 9.221, 11.913], [5.799, 8.831, 5.794], [10.124, 7.102, 14.52], [2.869, 7.014, 5.767], [1.041, 3.509, 11.13], [7.788, 0.97, 8.844], [6.238, 1.427, 8.633], [0.658, 9.84, 6.217], [9.338, 6.008, 8.755], [2.009, 0.063, 5.663], [1.344, 5.699, 12.82], [0.725, 9.852, 7.826], [7.908, 0.41, 10.336], [8.518, 7.89, 11.955], [3.978, 0.544, 7.45], [3.627, 3.347, 6.075], [0.875, 7.144, 13.505], [1.049, 1.139, 9.696], [5.976, 8.555, 7.387], [4.214, 4.76, 5.476], [7.401, 4.099, 7.586], [3.309, 4.434, 11.31], [0.611, 8.361, 12.418], [4.048, 2.151, 9.793], [7.475, 4.664, 14.442], [0.471, 5.974, 8.901], [8.518, 1.025, 11.704], [7.696, 4.688, 12.807], [0.98, 10.056, 9.386], [8.75, 4.462, 15.431], [4.566, 9.791, 5.311], [4.319, 6.324, 5.971], [9.734, 1.99, 11.4], [1.205, 6.019, 10.339], [6.969, 4.369, 23.24], [9.556, 2.616, 24.339], [4.306, 9.618, 24.332], [5.344, 2.679, 20.572], [9.558, 9.616, 24.336], [8.409, 0.869, 24.764], [5.56, 6.117, 22.756], [2.838, 6.118, 22.951], [1.722, 4.369, 23.243], [5.647, 6.047, 20.67], [6.737, 2.465, 19.291], [0.202, 2.521, 20.505], [9.555, 6.115, 24.338], [5.6, 4.372, 24.715], [9.266, 2.542, 19.112], [4.328, 4.54, 20.246], [0.349, 7.871, 24.705], [6.839, 7.872, 21.097], [4.075, 9.737, 18.917], [1.722, 7.869, 23.235], [1.789, 6.377, 16.334], [8.408, 4.369, 24.767], [1.768, 6.286, 19.028], [0.349, 4.364, 24.713], [4.38, 0.939, 14.976], [3.119, 9.1, 16.103], [0.345, 6.236, 20.519], [2.795, 0.909, 19.426], [6.775, 0.723, 21.1], [6.971, 7.864, 23.237], [7.438, 1.016, 17.274], [2.835, 2.621, 22.955], [8.092, 7.35, 17.118], [6.708, 9.557, 19.064], [6.458, 6.596, 18.91], [0.311, 2.611, 22.757], [8.138, 7.845, 19.31], [8.09, 6.115, 22.945], [6.702, 4.399, 21.175], [5.556, 2.627, 22.755], [6.972, 0.869, 23.237], [2.835, 9.62, 22.943], [5.409, 9.614, 20.614], [5.598, 0.87, 24.704], [6.118, 6.658, 16.853], [0.093, 9.605, 20.612], [8.409, 7.862, 24.764], [2.112, 0.868, 17.219], [8.084, 2.62, 22.95], [3.159, 7.872, 24.762], [9.441, 6.111, 19.046], [4.306, 2.62, 24.341], [1.507, 0.887, 21.074], [1.72, 0.868, 23.237], [9.24, 9.58, 19.014], [3.159, 0.867, 24.762], [4.399, 2.118, 12.395], [0.308, 9.62, 22.751], [5.6, 7.869, 24.708], [2.826, 8.01, 19.32], [5.769, 1.682, 13.826], [3.158, 4.372, 24.772], [4.307, 6.119, 24.341], [8.048, 0.817, 19.422], [5.558, 9.614, 22.748], [9.537, 7.856, 20.85], [4.233, 0.88, 20.895], [1.564, 9.608, 19.18], [0.314, 6.114, 22.758], [1.643, 2.608, 19.11], [0.349, 0.864, 24.711], [8.082, 9.616, 22.955], [1.019, 1.321, 14.775], [9.499, 0.793, 20.902], [3.396, 4.392, 18.162], [1.371, 2.094, 16.259], [1.665, 1.055, 12.182], [7.583, 3.239, 17.323], [0.897, 4.377, 21.064], [10.432, 2.809, 16.806], [1.58, 7.876, 21.076], [7.644, 8.389, 14.139], [4.206, 2.254, 18.736], [2.742, 10.287, 13.656], [4.308, 6.381, 15.106], [5.924, 8.464, 15.869], [2.493, 3.367, 16.004], [7.394, 2.197, 12.125], [5.635, 4.721, 17.15], [5.438, 10.366, 16.975], [9.93, 6.06, 16.682], [3.165, 7.369, 15.874], [2.222, 7.799, 14.173], [3.998, 7.096, 17.629], [4.297, 7.741, 20.618], [6.792, 0.045, 13.823]]}, "structure_after_r2SCAN": {"cell_angstrom": [10.5, 10.5, 30.0], "elements": "Si O Si O O Si Si O Si O O O O Si O Si O O O O Si O Si O O Si Si Si O O O O Si O O Si O O O Si O O O Si O Si O O O O O O O Si Si O O O O O O O Si Si Si O Si O O Si O O Hf Hf Hf Hf Hf O O O Hf Hf O Hf Hf O O O O O O Hf O O O O O O Hf Hf O Hf O O O O O O Hf O O O Hf O Hf O Hf Hf O O O O O Hf O Hf O O O O O Hf Hf O Hf Hf O O O O O O O O O O La Tc O La O O O La O La O O O O O La La Tc O O O O", "tags": "111100101001000000000101111000010101001010100010101100110001111111110011222122222111221121121212111112121112121222121121221212121221122121112122111111111111111111111111", "positions_angstrom": [[7.91, 5.145, 8.832], [6.852, 5.799, 14.698], [0.566, 1.833, 11.305], [9.232, 9.916, 12.344], [0.617, 8.298, 5.72], [5.634, 7.336, 8.4], [7.181, 3.693, 11.464], [6.863, 6.361, 8.85], [9.522, 8.549, 11.475], [8.092, 10.269, 7.796], [0.619, 5.64, 5.855], [4.764, 7.984, 9.646], [3.835, 1.949, 5.229], [0.667, 4.243, 6.685], [4.625, 6.351, 7.574], [8.202, 0.136, 6.201], [4.425, 3.103, 7.471], [7.179, 9.641, 5.39], [0.771, 4.534, 8.284], [8.822, 2.155, 8.43], [4.677, 1.736, 8.309], [7.975, 4.215, 10.159], [8.435, 2.931, 7.063], [2.316, 9.216, 9.753], [6.631, 3.016, 14.612], [1.554, 4.732, 11.383], [4.234, 3.071, 11.117], [1.352, 7.004, 6.316], [7.817, 1.752, 6.078], [5.42, 7.312, 5.228], [9.778, 3.491, 6.363], [10.133, 8.901, 9.99], [3.579, 0.453, 5.872], [5.616, 3.965, 11.104], [2.006, 3.444, 6.253], [3.634, 8.736, 10.476], [9.753, 10.49, 5.721], [1.272, 7.04, 7.949], [3.863, 9.086, 11.952], [5.799, 8.831, 5.794], [9.892, 6.893, 14.4], [2.869, 7.014, 5.767], [0.741, 3.418, 10.945], [7.788, 0.97, 8.844], [6.238, 1.427, 8.633], [0.658, 9.84, 6.217], [9.326, 5.981, 8.762], [2.009, 0.063, 5.663], [1.154, 5.416, 12.815], [0.725, 9.852, 7.826], [7.967, 0.343, 10.309], [8.242, 7.644, 11.729], [3.978, 0.544, 7.45], [3.627, 3.347, 6.075], [0.631, 6.881, 13.368], [0.679, 0.889, 9.942], [5.976, 8.555, 7.387], [4.214, 4.76, 5.476], [7.401, 4.099, 7.586], [3.107, 4.25, 11.306], [0.361, 7.907, 12.15], [4.027, 2.119, 9.773], [7.553, 4.365, 14.364], [0.459, 5.972, 8.9], [8.304, 0.764, 11.881], [7.839, 4.428, 12.752], [0.81, 9.862, 9.416], [8.748, 4.194, 15.461], [4.566, 9.791, 5.311], [4.319, 6.324, 5.971], [9.546, 1.834, 11.898], [1.183, 5.951, 10.337], [6.624, 3.887, 22.938], [9.212, 2.134, 24.036], [3.961, 9.136, 24.029], [4.892, 2.312, 20.276], [9.214, 9.133, 24.034], [8.065, 0.387, 24.462], [5.215, 5.634, 22.453], [2.493, 5.636, 22.649], [1.378, 3.887, 22.94], [5.303, 5.617, 20.37], [6.069, 1.816, 18.825], [-0.237, 2.05, 20.267], [9.211, 5.632, 24.036], [5.255, 3.889, 24.413], [8.63, 2.318, 19.146], [3.959, 4.199, 19.841], [0.005, 7.389, 24.402], [6.498, 7.412, 20.804], [3.686, 9.283, 18.666], [1.378, 7.387, 22.933], [1.79, 5.901, 15.836], [8.063, 3.887, 24.464], [1.276, 5.954, 18.533], [0.004, 3.882, 24.41], [4.483, 0.648, 14.767], [3.128, 8.798, 15.733], [0.028, 5.748, 20.244], [2.391, 0.432, 19.113], [6.45, 0.238, 20.82], [6.627, 7.382, 22.934], [7.228, 0.577, 17.042], [2.491, 2.139, 22.653], [7.918, 6.99, 16.977], [6.334, 9.104, 18.784], [6.15, 6.115, 18.605], [-0.034, 2.129, 22.454], [7.81, 7.396, 19.09], [7.745, 5.632, 22.642], [6.302, 3.886, 20.829], [5.212, 2.145, 22.453], [6.628, 0.386, 22.935], [2.49, 9.137, 22.641], [5.05, 9.18, 20.351], [5.254, 0.388, 24.401], [6.015, 6.37, 16.546], [-0.245, 9.147, 20.337], [8.065, 7.379, 24.462], [2.05, 0.342, 16.935], [7.74, 2.138, 22.648], [2.814, 7.39, 24.46], [9.049, 5.541, 18.849], [3.961, 2.138, 24.039], [1.166, 0.42, 20.786], [1.375, 0.386, 22.935], [8.865, 9.13, 18.785], [2.814, 0.385, 24.46], [4.337, 2.055, 12.367], [-0.037, 9.138, 22.449], [5.255, 7.387, 24.406], [2.467, 7.576, 19.034], [5.795, 1.51, 13.598], [2.814, 3.89, 24.47], [3.963, 5.637, 24.038], [7.664, 0.358, 19.17], [5.214, 9.132, 22.446], [9.239, 7.376, 20.569], [3.888, 0.457, 20.563], [1.171, 9.109, 18.862], [-0.03, 5.632, 22.456], [0.818, 1.762, 18.567], [0.005, 0.382, 24.408], [7.737, 9.134, 22.652], [0.652, 0.818, 14.858], [9.156, 0.328, 20.595], [3.226, 4.056, 17.621], [0.683, 1.465, 16.486], [1.657, 1.259, 12.327], [7.378, 2.894, 17.237], [0.667, 3.872, 20.698], [9.494, 1.313, 16.856], [1.286, 7.368, 20.755], [7.589, 8.145, 13.948], [3.568, 1.963, 18.468], [2.559, 10.283, 13.69], [4.208, 6.322, 14.519], [5.858, 8.204, 15.623], [1.188, 3.159, 16.297], [7.137, 2.084, 11.897], [5.338, 4.424, 16.751], [5.171, 10.115, 16.854], [9.95, 5.816, 16.661], [3.057, 7.066, 15.502], [1.931, 7.682, 14.019], [3.752, 6.76, 17.222], [3.969, 7.27, 20.295], [7.053, 0.028, 13.158]]}, "run_times": ["melt and quench of 2 cells with the learned potential PET-MAD, 64 runs (168 atoms): 2,134 to 11,784 s each on 4 vCPUs (AMD EPYC, Intel Xeon).", "r²SCAN relaxation, 128 runs (168 atoms): 155 to 1,141 s each on 16 vCPUs (AMD EPYC, Intel Xeon).", "HSE06 single point, 4 runs (168 atoms): 984 to 2,833 s each on 16 vCPUs (AMD EPYC, Intel Xeon)."]}